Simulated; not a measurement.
{"series": "Scattering at PtSi(010), with roughness on the atoms' scale", "what_changes": "the roughness", "about": "These values are gathered from the members' own records, and the series may have further members that aren't given here. A pair of members is compared in the methods that have both. The methods disagree on it if two put it in opposite orders, each by more than any stated margin, and it's otherwise too close to tell if one is within that margin. Signs are counted likewise. A percentage is null where the mean size is within the margin. Agreement between methods doesn't show that they're right.", "quantities": [{"quantity": "drift_lost", "methods_and_checks": ["Plane-wave PAW DFT in the DFT code gave the probabilities with which the face reflects each Bloch state at the Fermi level of a half-infinite crystal into each other one. Boltzmann's equation then gave what that costs a current along the face, with the crystal's own band velocities and one mean free path for all states. Nothing is fitted. Structures were relaxed in r²SCAN (with rVV10 under a sheet), in cells about 1 nm wide, but for steps and ordered layers. A learned potential first relaxed any defects and roughness, and annealed or melted any cover that was laid at random, which may have ordered. All methods share those structures. Faces and their endings were chosen by their geometry, and not by their energies. drift_lost is 0 for a face that keeps every electron's velocity along it, and 1 for a diffuse one, and it passes 1 where electrons are turned back. One minus it is the specularity that gives a thick film the same resistivity under Fuchs' boundary condition on this crystal's own Fermi surface. That isn't the one that the free-electron formula would fit, nor the share that keeps its wavevector. The added resistivity times the thickness is for one such face on a film that is much thicker than the mean free path, and doesn't depend on that path. Both are means over the current's directions in the face, unless one is named. A point defect's cross-section is the rise in drift_lost over the flat bare face's, times the area for each defect. The atoms are frozen. Left out are roughness on scales beyond the cell, any conduction by surface states or by a covering layer itself, collisions while an electron lingers at the face, and a thin film's own quantised bands. This method missed its lab check. The main method differed from 14 measured rises in resistivity of thin single-crystal films, of 6 elemental metals, by a factor of 1.8 on average (all too low), with a guessed roughness or cover and the other face diffuse. In the one magnet it was over fourfold too low. It differed from 12 measured effects of covering or roughening a face by a factor of 2.0 on average, and on differences between one metal's covers did hardly better than predicting none. Nearly all of those measurements are from one laboratory. No compound has a firm check. Earlier calculations of scattering at faces missed too. For adsorbates in eight small cells, a cutoff of 570 eV, a thicker slab and a denser self-consistent mesh each moved drift_lost by at most 1.5%, four times the summed k-points by at most 3% (but one bare face's by 7%), and a deeper and finer relaxation by at most 6%. Cells 1.5 times as wide moved it by at most 3% for four rough faces and by +13% for an oxidised one, and raised four lone adsorbates' cross-sections by 0 to 23%. A smearing of 0.2 eV can itself change a face's reflections. Quantum wave packets, in tight-binding models fitted to DFT, were run on wide unrelaxed films 4 to 10 nm thick, with a lifetime of 15 fs. Their rise over the bulk's resistivity was the following multiple of this model's for the same finite film: 1.07 to 1.4 for rough Cu(111) and Cu(100), 1.4 to 1.6 for rough Rh(111), 1.6 to 2.4 for rough Mo(100), 0.8 to 0.9 for flat Cu(111), 1.2 to 1.3 for flat Rh(111), and 1.6 to 1.9 for flat Mo(100). On flat Cu(100) they gave a rise of 2 to 4%, where this model gives under 0.5%."], "members": [{"member": "flat and bare", "r²SCAN": 0.306, "PBEsol": 0.293, "LAK": 0.319, "PBEsol+SOC": 0.315}, {"member": "half of a further layer, on random sites", "note": "A whole layer of the conductor is 1.81 Å thick.", "r²SCAN": 0.86, "PBEsol": 0.832, "LAK": 0.856, "PBEsol+SOC": 0.838}, {"member": "half of a further layer, as a strip between two straight steps", "note": "A whole layer of the conductor is 1.81 Å thick. Its steps are about 11.9 Å apart.", "r²SCAN": 0.675, "PBEsol": 0.68, "LAK": 0.684, "PBEsol+SOC": 0.631}], "agreement": {"margin": 0.02, "all methods": {"on_each_member's_sign": {"agree": 3, "disagree": 0}, "on_each_pair's_order": {"agree": 3, "disagree": 0}}, "PBEsol against r²SCAN": {"on_each_member's_sign": {"agree": 3, "disagree": 0}, "on_each_pair's_order": {"agree": 3, "disagree": 0}, "mean_difference": -0.012, "mean_absolute_difference_as_percent_of_the_mean_size": 2.5, "mean_absolute_difference_in_changes_between_members_as_percent_of_their_mean_size": 6.0}, "LAK against r²SCAN": {"on_each_member's_sign": {"agree": 3, "disagree": 0}, "on_each_pair's_order": {"agree": 3, "disagree": 0}, "mean_difference": 0.006, "mean_absolute_difference_as_percent_of_the_mean_size": 1.4, "mean_absolute_difference_in_changes_between_members_as_percent_of_their_mean_size": 3.1}, "PBEsol+SOC against r²SCAN": {"on_each_member's_sign": {"agree": 3, "disagree": 0}, "on_each_pair's_order": {"agree": 3, "disagree": 0}, "mean_difference": -0.019, "mean_absolute_difference_as_percent_of_the_mean_size": 4.1, "mean_absolute_difference_in_changes_between_members_as_percent_of_their_mean_size": 9.6}}}]}